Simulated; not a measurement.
{"formula": "AuNb(PO4)2", "space_group": "C2/m", "property": "relaxed structure and formation energy", "method": {"name": "r²SCAN", "program": "dft", "known_error": "On oxides and halides in our tests, it missed measured formation enthalpies by 0.07 eV per atom and volumes by 1% on average. Its competing phases and elements may have used any of our builds. Put on one zero, their energies agreed within 0.13 meV per atom in nine of ten, but about one magnetic run in fifty ended in another state."}, "notes": ["The values with spin–orbit coupling rest on a further run, with no atom moved. All the others leave it out.", "The hull is built from a list of measured and predicted phases of these elements, in the same method. Most of those were relaxed by a learned potential and then loosely by DFT, which in a few left the potential's cell as it was.", "In our tests the cohesive energies of 22 transition metals missed by 0.4 eV per atom on average, and a compound carries its elements' errors in proportion.", "A label such as O1 counts that element's sites, in the structure's order.", "The formation energy is relative to fcc Au, bcc Nb, black P (measured enthalpies usually start from red P or else from white P, which lies higher) and O₂ molecules.", "Our list of phases has no other structure of this formula, so none was compared.", "In our tests on compounds of Rh, Ir, Pd, Pt or Au with oxygen or a halogen, the gap in r²SCAN was typically 30 to 50% narrower than HSE06's, which may itself be too wide.", "With spin–orbit coupling a gap in r²SCAN is usually too narrow, so it needn't be nearer the real one than the gap without."], "caution": "Some of these results are doubtful; see the notes after them.", "structure": {"cell": {"a": 8.915, "b": 5.263, "c": 8.488, "beta": 103.99}, "sites": [["Au", "2a", 0, 0, 0], ["Nb", "2c", 0, 0, 0.5], ["P", "4i", 0.2963, 0, 0.2965], ["O", "4i", 0.1764, 0, 0.4017], ["O", "4i", 0.2245, 0, 0.118], ["O", "8j", 0.0998, 0.2649, 0.6534]], "relaxed_in": "r²SCAN", "before_relaxation": {"source": "a calculated one from the Alexandria database", "space_group": "C2/m", "cell": {"a": 9.123, "b": 5.317, "c": 9.07, "beta": 106.11}, "sites": [["Au", "2a", 0, 0, 0], ["Nb", "2c", 0, 0, 0.5], ["P", "4i", 0.2854, 0, 0.3039], ["O", "4i", 0.1616, 0, 0.3928], ["O", "4i", 0.2201, 0, 0.1317], ["O", "8j", 0.1121, 0.2655, 0.6424]]}}, "values": {"formation_energy_eV_per_atom": -2.202, "energy_above_hull_meV_per_atom": 30, "cohesive_energy_eV_per_atom": 5.48, "band_gap_eV": 1.71, "gap_is_direct": false, "least_direct_gap_eV": 1.8, "density_g_per_cm3": 4.12, "volume_Å3_per_atom": 16.1, "magnetic_order": "none", "formation_energy_with_spin_orbit_eV_per_atom": -2.197, "band_gap_with_spin_orbit_eV": 1.39, "least_direct_gap_with_spin_orbit_eV": 1.45, "dimensions_of_bonding": 3, "is_polar": false, "nearest_neighbours_Å": {"P–O": 1.5, "Nb–O": 1.95, "Au–O": 2.01}, "neighbours": {"Au": "2 O at 2.01 Å (180° apart)", "Nb": "6 O (2 at 1.95 and 4 at 1.97 Å) [NbO₆ octahedron]", "P": "4 O (1 at 1.50, 2 at 1.54 and 1 at 1.55 Å)", "O1": "1 P at 1.55 Å and 1 Nb at 1.95 Å (P–O–Nb 171°)", "O2": "1 P at 1.50 Å and 1 Au at 2.01 Å (P–O–Au 129°)", "O3": "1 P at 1.54 Å and 1 Nb at 1.97 Å (P–O–Nb 154°)"}, "lowest_mixture_of_other_formulas": [{"formula": "Nb5O2(PO4)7", "space_group": "C2/c", "share_of_atoms": 0.7, "formation_energy_eV_per_atom": -2.613}, {"formula": "AuPO4", "space_group": "C2/c", "share_of_atoms": 0.167, "formation_energy_eV_per_atom": -1.435, "structure_is_from": "the Materials Project"}, {"formula": "P2O5", "space_group": "Pnma", "share_of_atoms": 0.078, "formation_energy_eV_per_atom": -2.118, "structure_is_from": "the Materials Project"}, {"formula": "Au", "share_of_atoms": 0.056}], "energy_above_that_mixture_meV_per_atom": 30}, "notes_on_the_results": {"notes": ["A learned potential took the relaxation's first steps, and DFT finished it. Its relaxation looked for no distortion of lower symmetry, except any that an order of spins or orbitals brings. A separate calculation of its harmonic phonons, in the same method, gave an imaginary mode. That may mean that the crystal would distort at 0 K. These values are for the structure as given.", "Through its 6 O, Nb shares corners with 6 P. Through its 4 O, P shares corners with 3 Nb. That count leaves out Au.", "No moments survive from a start with parallel spins.", "The band gap is indirect, from the zone-boundary point k = (0.5, 0.5, −0.5) to Γ. The least direct gap lies at the zone-boundary point k = (0, 0, 0.5). Here k is in the reciprocal axes of the conventional cell."]}, "run_times": {"relaxation_and_ground_state": ["The learned potential PET-MAD, first guess at the structure, which DFT may not use (12 atoms): 12 s on 4 vCPUs (AMD EPYC).", "r²SCAN single point, 3 runs (12 atoms): from 7 s (36 k-points) to 20 s (196 k-points) on 4 vCPUs (AMD EPYC), summing to 39 s.", "r²SCAN relaxation, 2 runs (12 atoms, 63 k-points): 6 s (2 steps) and 10 s (8 steps) on 16 vCPUs (AMD EPYC).", "r²SCAN single point with band energies (12 atoms, 63 k-points, bands at 101 k-points): 8 s on 16 vCPUs (AMD EPYC).", "r²SCAN single point with band energies, 2 runs (12 atoms, 63 k-points): 9 s (bands at 15 k-points) and 11 s (bands at 32 k-points) on 4 vCPUs (AMD EPYC).", "r²SCAN+SOC single point with band energies, 2 runs (12 atoms, 36 k-points): 10 s (bands at 11 k-points) and 12 s (with a search for the band edges over many further k-points) on 16 vCPUs (AMD EPYC).", "Together these used 17 vCPU-minutes."]}}